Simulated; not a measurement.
{"formula": "NiPt6Cu", "space_group": "P4/mmm", "property": "altermagnetism and spin splitting", "method": {"name": "r²SCAN", "program": "dft", "known_error": "Its classing of a given order agreed with a second analysis for all 137 antiferromagnets in our tests, so it is as sure as the calculated order and structure."}, "notes": ["In the calculated order, spins are opposed in all of the Ni–Ni pairs at 3.86 Å and in none at 5.47 Å. The real crystal's pattern can be another.", "The values leave out spin–orbit coupling.", "The remaining notes are on the crystal's structure and ground state.", "r²SCAN can give a metal moments that are too large, or that the real one lacks, and can choose the wrong order."], "structure": {"cell": {"a": 3.865, "c": 7.697}, "sites": [["Ni", "1a", 0, 0, 0], ["Pt", "1c", 0.5, 0.5, 0], ["Pt", "1d", 0.5, 0.5, 0.5], ["Pt", "4i", 0, 0.5, 0.248], ["Cu", "1b", 0, 0, 0.5]], "relaxed_in": "r²SCAN", "starting_structure": "a calculated one from the Alexandria database"}, "values": {"is_altermagnet": false, "largest_spin_moment_within_a_sphere_μB": 1.08}, "ground_state": {"method": "r²SCAN", "program": "dft", "energy_above_hull_meV_per_atom": 8, "magnetic_order": "antiferromagnetic"}, "notes_on_the_results": {"notes": ["It isn't an altermagnet, since a translation takes one spin's atoms to the other's, which makes the two spins' bands the same at every k-point. None of the orders that were searched is one."]}}